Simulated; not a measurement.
{"formula": "Sr4NiRuO8", "space_group": "Cmmm", "property": "orbital make-up of the electronic states", "method": {"name": "r²SCAN+U (U = 2.4 eV on Ni), with Löwdin's projections of the states", "program": "our DFT code", "known_error": "In our tests on eleven compounds of Cr to Ni, VASP's U, which acts on other orbitals than our DFT code's, gave the d states 1 to 9 points more of the valence edge, in one made the lowest empty state another band's, and moved the d states' centre up by up to 0.4 eV and the anion's p down by up to 0.6 in the five where those were compared, while another choice of orbitals often changes a share by 10 to 60% of itself."}, "notes": ["Our DFT code projects the states on free atoms' orbitals, made orthogonal by Löwdin's method, and our own script averages over energy, so counts and shares are approximate.", "A shell's centre is the mean energy of the middle 80% of its filled states, over all its element's atoms, and its marks are the means around their 10% and 90% points. Its count includes its share of the bonds, so a formally empty shell has one too.", "What a shell has below the lowest energy that is counted, as in the 2s bands of N, O and F, is left out, so its count can be short.", "Energies are from the Fermi level, and states are counted down to −12 eV. A shell may have gaps between its marks, so its centre is a mean and needn't be a level. Weight in a distant band can pull a mark far out, and the centre too.", "The U lowers the filled states of the shell that it acts on and raises the empty ones, so these figures depend on its size.", "Densities of states are of both spins, and are converged to about 5%, except beside narrow peaks and in dips. Those at the Fermi level are averaged over about 0.1 eV, so beside a steep edge they take in its tail.", "The rest of the states lies in shells that aren't named, such as most elements' outer s, or in no orbital, as between the atoms. Most metals' empty p shells aren't projected on, so their neighbours' counts and shares take in part of that weight.", "The empty d shell of Sr is projected on for the shares, and not for the counts.", "The d shell of Sr is wide enough to take in part of the neighbours' states, so its weight at the Fermi level can be too high.", "The remaining notes are on the crystal's structure and ground state.", "r²SCAN+U can choose the wrong magnetic order, or give one to a crystal that really has none."], "caution": "The crystal's structure or ground state is in some doubt; see the notes after the results.", "structure": {"cell": {"a": 5.511, "b": 12.396, "c": 5.506}, "sites": [["Sr", "4i", 0, 0.3558, 0], ["Sr", "4j", 0, 0.1418, 0.5], ["Ni", "2a", 0, 0, 0], ["Ru", "2c", 0.5, 0, 0.5], ["O", "4i", 0, 0.1565, 0], ["O", "4j", 0, 0.3394, 0.5], ["O", "8o", 0.2535, 0, 0.2527]], "relaxed_in": "r²SCAN+U (U = 2.4 eV on Ni)", "starting_structure": "a calculated one, made by putting other elements into a structure from the Materials Project or the Crystallography Open Database and relaxing it with the learned potential PET-OMat"}, "values": {"filled_shells": {"Ni 3d": {"electrons_per_atom": 8.0, "centre_eV": -3.63, "lower_mark_eV": -5.4, "upper_mark_eV": -1.2}, "Ru 4d": {"electrons_per_atom": 5.6, "centre_eV": -4.37, "lower_mark_eV": -6.3, "upper_mark_eV": -0.3}, "O 2p": {"electrons_per_atom": 5.1, "centre_eV": -2.5, "lower_mark_eV": -5.3, "upper_mark_eV": -0.9}}, "states_at_the_fermi_level_per_eV_per_atom": 0.079, "mean_states_per_eV_per_atom_in_ranges_from_the_fermi_level": {"−1.5 to 0 eV": 0.76, "−0.3 to 0 eV": 0.35, "0 to 0.3 eV": 0.04, "0 to 1.5 eV": 0.12}, "shares_at_the_fermi_level_percent": {"O 2p": 55, "Ru 4d": 32, "Ni 3d": 6, "Sr 4d": 3, "the rest": 4}, "states_at_the_fermi_level_per_eV_per_atom_of_its_element": {"Sr 4d": 0.009, "Ni 3d": 0.07, "Ru 4d": 0.35, "O 2p": 0.076}}, "ground_state": {"method": "r²SCAN+U", "program": "our DFT code", "energy_above_hull_meV_per_atom": 0, "magnetic_order": "ferromagnetic", "kind_of_order_is_decided_in_this_method": false}, "notes_on_the_results": {"notes": ["Within 1.5 eV of the Fermi level the density of states, per eV and atom and averaged over about 0.1 eV, is highest (1.35) at −1.45 eV. It stays above half of that from −2.38 to −0.83 eV, which reaches beyond those 1.5 eV. Unaveraged, it is under 0.002, as in a gap or a very light band, from about +0.93 to +1.28 eV.", "The remaining notes are on the crystal's structure and ground state.", "The magnetic order is undecided, since the lowest states are too close to rank with confidence.", "The electrons with a U may settle in several states, and this is the lowest that a search found in this cell.", "The crystal comes out as a metal with its U, which suits insulators: a U favours moments, and an order of charges or orbitals that would open a gap can be missed.", "The ground state leaves out spin–orbit coupling, which is strong on Ru, and can change or remove the moments, and with them the order and any gap."]}, "run_times": {"this_property": ["Our DFT code, r²SCAN+U single point with density of states, 2 runs (14 atoms, 7×7×7 k-mesh, 2,028-point k-mesh for the density of states, spin-polarised): 72 to 84 s each on 16 vCPUs (AMD EPYC).", "Of these, the runs added for the analysis of the shells (methods run: r²SCAN+U) used 22 vCPU-minutes.", "Of these, the runs added for the analysis of the Fermi level (methods run: r²SCAN+U) used 19 vCPU-minutes.", "A calculation may also rest on runs that weren't added for it."]}}